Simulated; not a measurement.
{"formula": "Sr3CaTc2N6", "space_group": "P-3m1", "property": "spin–orbit splittings at the band edges", "method": {"name": "r²SCAN with spin–orbit coupling", "program": "dft", "known_error": "In our tests on 11 semiconductors with no atom heavier than tellurium, r²SCAN's split-off energies were typically 5% under the measured ones (in Carrier and Wei, arXiv:cond-mat/0403409), while its gaps are usually too narrow, and its spin splittings have had only one test against measurement (Sakano et al., arXiv:1205.3005)."}, "notes": ["The bands, and so the gap, were made self-consistent with spin–orbit coupling, with no atom moved.", "The crystal has an inversion, which with time reversal keeps every level twofold, so no band's spins are split.", "The remaining notes are on the crystal's structure and ground state.", "The gap in r²SCAN is typically 20 to 30% too narrow, by our tests."], "values": {"r²SCAN_gap_without_the_coupling_eV": 1.32, "r²SCAN_gap_with_the_coupling_eV": 1.33, "valence_top_at": "A", "conduction_bottom_at": "K", "valence_spin_splitting_meV": 0, "valence_spin_splitting_coefficient_α_eV_Å": 0, "conduction_spin_splitting_meV": 0, "conduction_spin_splitting_coefficient_α_eV_Å": 0}, "structure": {"cell": {"a": 6.124, "c": 6.888}, "sites": [["Sr", "1a", 0, 0, 0], ["Sr", "2d", "1/3", "2/3", 0.2894], ["Ca", "1b", 0, 0, 0.5], ["Tc", "2d", "1/3", "2/3", 0.7743], ["N", "6i", 0.1701, 0.8299, 0.7264]], "relaxed_in": "r²SCAN", "starting_structure": "a calculated one from the Alexandria database"}, "ground_state": {"method": "r²SCAN", "program": "dft", "energy_above_hull_meV_per_atom": 43, "magnetic_order": "none"}, "notes_on_the_results": {"notes": ["Without the coupling, neither edge is a threefold level that lies clear of the other bands, so no split-off energy is given."]}, "run_times": {"this_property": ["r²SCAN+SOC single point with band energies (12 atoms, 4×4×4 k-mesh, with a search for the band edges over many further k-points): 7 s on 16 vCPUs (Intel Xeon)."]}}